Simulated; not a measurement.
{"formula": "Ti8TaNb2", "space_group": "C2/m", "property": "a calculation that gave no result", "of": {"calculation": "magnetocrystalline anisotropy", "settings": {"functional": "r2SCAN", "self-consistent": false}}, "method": {"name": "magnetocrystalline anisotropy, for the crystal as relaxed in r²SCAN", "program": "dft"}, "notes": ["The remaining notes are on the crystal's structure and ground state.", "r²SCAN can give a metal moments that are too large, or that the real one lacks, and can choose the wrong order."], "caution": "The crystal's structure or ground state is in some doubt; see the notes after the results.", "structure": {"cell": {"a": 13.869, "b": 4.59, "c": 6.911, "beta": 118.59}, "sites": [["Ti", "4i", 0.099, 0, 0.4586], ["Ti", "4i", 0.1761, 0, 0.9098], ["Ti", "4i", 0.3508, 0, 0.8068], ["Ti", "4i", 0.4685, 0, 0.2649], ["Ta", "2a", 0, 0, 0], ["Nb", "4i", 0.2833, 0, 0.3549]], "relaxed_in": "r²SCAN", "starting_structure": "a calculated one from the Alexandria database"}, "ground_state": {"method": "r²SCAN", "program": "dft", "energy_above_hull_meV_per_atom": 77, "magnetic_order": "ferrimagnetic", "kind_of_order_is_decided_in_this_method": false}, "notes_on_the_results": {"notes": ["The anisotropy is not settled, since the spins' response to spin–orbit coupling could not be solved.", "The remaining notes are on the crystal's structure and ground state.", "The magnetic order is undecided, since the lowest states are too close to rank with confidence."]}, "run_times": {"this_calculation": ["r²SCAN single point with force-theorem magnetic anisotropy, stopped by an error (11 atoms, 225 k-points, spin-polarised): 1.9 min on 16 vCPUs (Intel Xeon)."]}}